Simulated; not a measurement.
{"formula": "NiRuAs6", "space_group": "C2/m", "property": "relaxed structure and formation energy", "method": {"name": "r²SCAN", "program": "dft", "known_error": "On compounds other than oxides and halides in our tests, it missed measured formation enthalpies by 0.06 eV per atom and volumes by 1.6% on average. Its competing phases and elements may have used any of our builds. Put on one zero, their energies agreed within 0.13 meV per atom in nine of ten, but about one magnetic run in fifty ended in another state."}, "notes": ["A learned potential took the relaxation's first steps, and DFT finished it. No distortion of lower symmetry was looked for, except any that an order of spins or orbitals brings, so the crystal may be unstable against one.", "The hull is built from a list of measured and predicted phases of these elements, in the same method. Most of those were relaxed by a learned potential and then loosely by DFT, which in a few left the potential's cell as it was.", "In our tests the cohesive energies of 22 transition metals missed by 0.4 eV per atom on average, and a compound carries its elements' errors in proportion.", "A label such as As1 counts that element's sites, in the structure's order.", "Our list of phases has no other structure of this formula, so none was compared."], "caution": "Some of these results are doubtful; see the notes after them.", "structure": {"cell": {"a": 11.794, "b": 8.422, "c": 8.391, "beta": 134.64}, "sites": [["Ni", "4e", 0.25, 0.25, 0], ["Ru", "4f", 0.25, 0.25, 0.5], ["As", "4i", 0.1461, 0, 0.3014], ["As", "4i", 0.1494, 0, 0.9966], ["As", "8j", 0.003, 0.3464, 0.651], ["As", "8j", 0.1541, 0.3521, 0.1523]], "relaxed_in": "r²SCAN", "before_relaxation": {"source": "a calculated one from the Alexandria database", "space_group": "C2/m", "cell": {"a": 11.9, "b": 8.498, "c": 8.466, "beta": 134.64}, "sites": [["Ni", "4e", 0.25, 0.25, 0], ["Ru", "4f", 0.25, 0.25, 0.5], ["As", "4i", 0.1471, 0, 0.3024], ["As", "4i", 0.1506, 0, 0.9978], ["As", "8j", 0.0032, 0.3464, 0.6523], ["As", "8j", 0.154, 0.351, 0.1522]]}}, "values": {"formation_energy_eV_per_atom": -0.29, "energy_above_hull_meV_per_atom": 0, "cohesive_energy_eV_per_atom": 3.81, "band_gap_eV": 0.0, "states_at_fermi_level_per_eV_per_atom": 0.03, "unenhanced_sommerfeld_coefficient_mJ_per_K2_per_mol_of_atoms": 0.07, "density_g_per_cm3": 6.82, "volume_Å3_per_atom": 18.53, "magnetic_order": "none", "dimensions_of_bonding": 3, "is_polar": false, "nearest_neighbours_Å": {"Ni–As": 2.38, "Ru–As": 2.42}, "neighbours": {"Ni": "6 As (2 at 2.38, 2 at 2.39 and 2 at 2.41 Å) [NiAs₆ octahedron, angles 83 to 97°]", "Ru": "6 As (4 at 2.42 and 2 at 2.43 Å) [RuAs₆ octahedron, angles 84 to 96°]", "As1": "2 Ru at 2.42 Å and 2 As at 2.48 and 2.59 Å", "As2": "2 Ni at 2.41 Å and 2 As at 2.48 and 2.59 Å", "As3": "1 Ni at 2.39 Å, 1 Ru at 2.42 Å and 2 As at 2.49 and 2.59 Å", "As4": "1 Ni at 2.38 Å, 1 Ru at 2.43 Å and 2 As at 2.49 and 2.59 Å"}, "lowest_mixture_of_other_formulas": [{"formula": "NiAs2", "space_group": "Pnnm", "share_of_atoms": 0.375, "formation_energy_eV_per_atom": -0.28, "structure_is_from": "the Materials Project"}, {"formula": "RuAs2", "space_group": "Pnnm", "share_of_atoms": 0.375, "formation_energy_eV_per_atom": -0.451, "structure_is_from": "the Materials Project"}, {"formula": "As", "share_of_atoms": 0.25}], "energy_above_that_mixture_meV_per_atom": -16}, "notes_on_the_results": {"notes": ["The states at the Fermi level are averaged over about 0.1 eV. Its bands overlap so little that this average may be what gives it most of them, so they and the Sommerfeld coefficient are only rough.", "Through its 6 As, Ni shares corners with 2 Ni (Ni–As–Ni 122°) and 4 Ru. Through its 6 As, Ru shares corners with 4 Ni and 2 Ru (Ru–As–Ru 121°).", "The formation energy is relative to ferromagnetic fcc Ni, hcp Ru and black As (not its usual form).", "The relaxed crystal is itself among the listed phases, one from Alexandria.", "No moments survive from a start with parallel spins.", "It has no gap, as the valence and conduction bands overlap, by at least 0.16 eV.", "Its bands, in r²SCAN, touch or overlap only slightly, and that functional can close a real gap."]}, "run_times": {"relaxation_and_ground_state": ["The learned potential PET-OMat, first guess at the structure, which DFT may not use (16 atoms): 10 s on 4 vCPUs (AMD EPYC).", "r²SCAN single point, 2 runs (16 atoms): 24 s (105 k-points, light settings) and 35 s (32 k-points, spin-polarised) on 4 vCPUs.", "r²SCAN single point, 2 runs (16 atoms): 10 s (105 k-points, spin-polarised, light settings) and 15 s (288 k-points) on 16 vCPUs (AMD EPYC).", "r²SCAN relaxation (16 atoms, 5×5×5 k-mesh, 6 steps): 15 s on 16 vCPUs (AMD EPYC).", "r²SCAN single point with band energies, 3 runs (16 atoms, 180 k-points): from 13 s (bands at 30 k-points) to 27 s (bands at 239 k-points) on 16 vCPUs (AMD EPYC), summing to 57 s.", "Together these used 30 vCPU-minutes."]}}